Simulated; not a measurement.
{"guest": "Ta", "face": "θ-CuAl₂(001)", "about": "Ta in place of Al, from the face inwards. That bears on whether it gathers at the face of a growing film of CuAl2, or is buried in it. The face was cut from the crystal with a = 6.04, c = 4.87 Å, with Al outermost.", "method": "Plane-wave PAW DFT in VASP 6.6.1, with its usual datasets at 450 eV. rev-vdW-DF2 made the structures, from the proposals of the learned potential PET-MAD. RPBE, BEEF-vdW and r²SCAN+rVV10 are single points on those, with all lengths scaled to each one's own lattice. The face is an ideal one, in a small cell with no other defect, and energies are electronic unless they say otherwise. The slab is Al48Cu20, 11.9 Å thick with its lowest 24 atoms held, in a cell of 0.73 nm² by 25.7 Å. Its k-mesh is 3×3 for structures and 4×4 shifted for energies, which are extrapolated from a Gaussian smearing of 0.2 eV, and have a dipole correction. The slab's runs have no spin, and each state was tested for a magnet from one start in rev-vdW-DF2. Against rev-vdW-DF2's, lengths are +1.1% in RPBE, +0.4% in BEEF-vdW, -1.1% in r²SCAN+rVV10. The guest is counted from solid Ta, and the atom that it replaces from solid Al, which needn't be in equilibrium with this compound.", "search": "One Al atom was replaced in each of 3 of its planes. At each site, PET-MAD relaxed 32 starts up to 1.5 Å off the site, and DFT the lowest one or two that stayed within 2.4 Å of it and left the other atoms on theirs. Any structure in which whole planes of the film had slid was set aside, even if lower, since these values are for the unfaulted film. The guest may be lower between the atoms, on top of the face, or where a neighbour has filled the site, none of which is sought here, and nor is any barrier.", "known_errors": ["Our check against measurements, mostly quoted ones, had only lone atoms in pure metals, with no halogen and only two on a lattice site. It added the interstitials' zero-point energies. For the deepest H's energy against the enthalpy of solution in the bulk, in 14 cases (H), rev-vdW-DF2 was off by a mean 0.11 eV (24% of their mean size), and by 21% in the changes between them, which met our mark. The first figure is 42% in RPBE, 52% in BEEF-vdW and 23% in r²SCAN+rVV10. For the face's state against the deepest, beside the enthalpy of segregation, in 15 cases (C, S, Si and H), rev-vdW-DF2 was off by a mean 0.29 eV (23% of their mean size), and by 56% in the changes between them, which missed our mark. The first figure is 25% in RPBE, 25% in BEEF-vdW and 30% in r²SCAN+rVV10. Those on a lattice site were off by 0.70 eV (50%) and 0.75 eV (79%), against measurements that we had marked beforehand as weak.", "In random samples, the differences between a case's states and tops moved by a mean 0.01 eV (1% of their mean size) and at most 0.10 eV, in 174 cases, with two more k-points each way in rev-vdW-DF2. Lone atoms' formation energies then moved by a mean 0.01 eV (1% of their mean size) and at most 0.14 eV, in 171 cases. The Bader charges' grid wasn't tested.", "Our DFT code, a second code with its own datasets, differed on the energies between states and tops by a mean 0.02 eV (1% of their mean size) and at most 0.14 eV, in 122 cases, and in r²SCAN+rVV10 by a mean 0.02 eV (1% of their mean size) and at most 0.15 eV, in 122 cases. It didn't repeat the formation energies.", "On lattice sites, a larger slab moved those differences in rev-vdW-DF2 by a mean 0.11 eV (13% of their mean size) and at most 0.53 eV, in 18 cases, and the formation energies by a mean 0.09 eV (5% of their mean size) and at most 0.59 eV, in 20 cases.", "Between the atoms, a larger slab moved those differences in rev-vdW-DF2 by a mean 0.08 eV (4% of their mean size) and at most 0.37 eV, in 9 cases, and the formation energies by a mean 0.05 eV (4% of their mean size) and at most 0.20 eV, in 9 cases.", "With three times the starts, on the same potential, 1 of 119 states and 1 of 15 tops were new or over 0.05 eV lower."], "sites": [{"site_under_the_outermost_atoms_Å": 0.0, "the_guest_lies": "in the site", "formation_energy_eV": {"rev-vdW-DF2": 1.3, "RPBE": 1.13, "BEEF-vdW": 1.07, "r²SCAN+rVV10": 1.22, "range": "0.23 eV, 19% of their mean size", "signs": "agree"}, "energy_over_that_at_4.7_Å_eV": {"rev-vdW-DF2": 0.82, "RPBE": 0.68, "BEEF-vdW": 0.66, "r²SCAN+rVV10": 0.86, "range": "0.20 eV, 26% of their mean size", "signs": "agree"}, "in_rev-vdW-DF2": {"move_off_the_site_Å": 0.21, "height_over_the_clean_face's_outermost_atoms_Å": -0.05, "nearest_neighbours_Å": {"Al": [2.73, 2.73, 2.77, 2.77, 2.8, 2.8, 3.1, 3.1], "Cu": [2.76, 2.76]}, "bader_charge_e": -0.29, "largest_move_of_a_film_atom_Å": 0.94, "it_and_its_neighbours_Å": "Ta 0.00 0.00 -0.05; Al -1.54 0.00 -2.30; Al 2.73 0.00 0.09; Cu -0.85 2.50 -0.85; Cu -0.85 -2.51 -0.85; Al 1.33 -2.37 0.48; Al 1.33 2.37 0.47; Al 1.14 1.38 -2.20; Al 1.15 -1.39 -2.20; Al -2.81 -1.30 -0.02; Al -2.82 1.30 -0.02"}}, {"site_under_the_outermost_atoms_Å": 2.3, "the_guest_lies": "in the site", "formation_energy_eV": {"rev-vdW-DF2": 0.69, "RPBE": 0.65, "BEEF-vdW": 0.63, "r²SCAN+rVV10": 0.53, "range": "0.16 eV, 26% of their mean size", "signs": "agree"}, "energy_over_that_at_4.7_Å_eV": {"rev-vdW-DF2": 0.22, "RPBE": 0.2, "BEEF-vdW": 0.22, "r²SCAN+rVV10": 0.17, "range": "0.05 eV, 25% of their mean size", "signs": "agree"}, "in_rev-vdW-DF2": {"move_off_the_site_Å": 0.12, "height_over_the_clean_face's_outermost_atoms_Å": -2.23, "nearest_neighbours_Å": {"Cu": [2.66, 2.66, 2.66, 2.66], "Al": [2.74, 2.83, 2.85, 2.99, 2.99, 3.03, 3.04, 3.12, 3.12, 3.2, 3.2]}, "bader_charge_e": 0.14, "largest_move_of_a_film_atom_Å": 0.31, "it_and_its_neighbours_Å": "Ta 0.00 0.00 -2.23; Cu -0.79 2.22 -3.46; Cu -0.79 -2.22 -3.46; Cu -0.69 2.16 -0.83; Cu -0.68 -2.16 -0.83; Al 2.74 0.00 -2.31; Al -1.77 0.00 -0.02; Al -1.52 0.00 -4.64; Al 1.52 1.30 -0.01; Al 1.52 -1.31 -0.01; Al 1.28 1.34 -4.63; Al 1.29 -1.34 -4.64; Al -2.81 1.35 -2.30; Al -2.81 -1.36 -2.30; Al 1.39 2.88 -2.27; Al 1.39 -2.88 -2.27"}}, {"site_under_the_outermost_atoms_Å": 4.7, "the_guest_lies": "in the site", "formation_energy_eV": {"rev-vdW-DF2": 0.48, "RPBE": 0.44, "BEEF-vdW": 0.42, "r²SCAN+rVV10": 0.36, "range": "0.12 eV, 28% of their mean size", "signs": "agree"}, "in_rev-vdW-DF2": {"move_off_the_site_Å": 0.2, "height_over_the_clean_face's_outermost_atoms_Å": -4.7, "nearest_neighbours_Å": {"Al": [2.67, 2.85, 2.91, 2.96, 2.96, 3.0, 3.0, 3.13, 3.13, 3.24, 3.24], "Cu": [2.67, 2.67, 2.7, 2.7]}, "bader_charge_e": 0.04, "largest_move_of_a_film_atom_Å": 0.17, "it_and_its_neighbours_Å": "Ta 0.00 0.00 -4.70; Al -2.67 0.00 -4.70; Cu 0.92 -2.21 -5.89; Cu 0.92 2.22 -5.89; Cu 0.89 -2.19 -3.39; Cu 0.89 2.19 -3.39; Al 1.65 0.00 -7.03; Al 1.59 0.00 -2.27; Al -1.17 -1.33 -7.06; Al -1.17 1.34 -7.06; Al -1.22 -1.32 -2.30; Al -1.22 1.32 -2.30; Al -1.25 -2.87 -4.68; Al -1.25 2.88 -4.68; Al 2.94 -1.35 -4.68; Al 2.94 1.35 -4.68"}}], "run_times": ["rev-vdW-DF2 single points on a crystal at several volumes in VASP, 3 runs (1 to 6 atoms): 364 to 532 s each on 16 vCPUs (AMD EPYC).", "RPBE single points on a crystal at several volumes in VASP, 3 runs (1 to 6 atoms): 19 to 125 s each on 16 vCPUs (AMD EPYC).", "BEEF-vdW single points on a crystal at several volumes in VASP, 3 runs (1 to 6 atoms): 347 to 625 s each on 16 vCPUs (AMD EPYC).", "r²SCAN+rVV10 single points on a crystal at several volumes in VASP, 3 runs (1 to 6 atoms): 97 to 693 s each on 16 vCPUs (AMD EPYC).", "a search with the learned potential PET-MAD, 4 runs (68 atoms): 48 to 99 s each on 16 vCPUs (AMD EPYC, Intel Xeon).", "rev-vdW-DF2 relaxation of a slab in VASP, with the learned potential PET-MAD choosing the steps, 6 runs (68 atoms): 397 to 927 s each on 16 vCPUs (AMD EPYC, Intel Xeon).", "rev-vdW-DF2 single point on a slab in VASP, with Bader's charges by critic2, 4 runs (68 atoms): 421 to 657 s each on 16 vCPUs (AMD EPYC, Intel Xeon).", "RPBE, BEEF-vdW and r²SCAN+rVV10 single points on a slab in VASP, 4 runs (68 atoms): 2,009 to 3,334 s each on 16 vCPUs (AMD EPYC).", "rev-vdW-DF2 test for spin in VASP, 4 runs (68 atoms): 1,106 to 8,101 s each on 16 vCPUs (AMD EPYC, Intel Xeon)."]}